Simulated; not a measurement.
{"formula": "CoNi3", "space_group": "I4/mmm", "property": "orbital make-up of the electronic states", "method": {"name": "r²SCAN, with Löwdin's projections of the states", "program": "our DFT code", "known_error": "In our tests on 61 crystals, our DFT code and VASP agreed within 0.05 eV on a centre and 1 point on a share nine times in ten, but another choice of orbitals often changes a share by 10 to 60% of itself, and typically moves a centre by 0.1 eV, or by 0.3 for an early metal's d and 0.7 for a metal's p."}, "notes": ["Our DFT code projects the states on free atoms' orbitals, made orthogonal by Löwdin's method, and our own script averages over energy, so counts and shares are approximate.", "A shell's centre is the mean energy of the middle 80% of its filled states, over all its element's atoms, and its marks are the means around their 10% and 90% points. Its count includes its share of the bonds, so a formally empty shell has one too.", "Energies are from the Fermi level, and states are counted down to −12 eV. A shell may have gaps between its marks, so its centre is a mean and needn't be a level. Weight in a distant band can pull a mark far out, and the centre too.", "Densities of states are of both spins, and are converged to about 5%, except beside narrow peaks and in dips. Those at the Fermi level are averaged over about 0.1 eV, so beside a steep edge they take in its tail.", "The rest of the states lies in shells that aren't named, such as most elements' outer s, or in no orbital, as between the atoms. Most metals' empty p shells aren't projected on, so their neighbours' counts and shares take in part of that weight.", "The remaining notes are on the crystal's structure and ground state.", "r²SCAN puts the magnetic metals Cr, Fe and Co too low in energy beside many of their compounds, so one that has been made can seem unstable, most of all where that element is among its competing phases.", "r²SCAN can give a metal moments that are too large, or that the real one lacks, and can choose the wrong order."], "values": {"filled_shells": {"Co 3d": {"electrons_per_atom": 7.7, "centre_eV": -2.91, "lower_mark_eV": -5.0, "upper_mark_eV": -0.7}, "Ni 3d": {"electrons_per_atom": 8.8, "centre_eV": -2.5, "lower_mark_eV": -4.5, "upper_mark_eV": -1.0}}, "states_at_the_fermi_level_per_eV_per_atom": 0.93, "mean_states_per_eV_per_atom_in_ranges_from_the_fermi_level": {"−1.5 to 0 eV": 1.46, "−0.3 to 0 eV": 0.89, "0 to 0.3 eV": 1.12, "0 to 1.5 eV": 0.84}, "shares_at_the_fermi_level_percent": {"Ni 3d": 60, "Co 3d": 31, "the rest": 9}, "states_at_the_fermi_level_per_eV_per_atom_of_its_element": {"Co 3d": 1.14, "Ni 3d": 0.74}}, "structure": {"cell": {"a": 3.464, "c": 14.118}, "sites": [["Co", "4e", 0, 0, 0.1269], ["Ni", "4c", 0, 0.5, 0], ["Ni", "4d", 0, 0.5, 0.25], ["Ni", "4e", 0, 0, 0.3768]], "relaxed_in": "r²SCAN", "starting_structure": "a calculated one from the Alexandria database"}, "ground_state": {"method": "r²SCAN", "program": "our DFT code", "energy_above_hull_meV_per_atom": 22, "magnetic_order": "ferromagnetic"}, "notes_on_the_results": {"notes": ["Within 1.5 eV of the Fermi level the density of states, per eV and atom and averaged over about 0.1 eV, is highest (3.34) at −1.40 eV. Within 1.5 eV of the Fermi level it is lowest (0.29) at +1.20 eV.", "The remaining notes are on the crystal's structure and ground state.", "Another structure of this formula, one built by analogy with a form of CoPt₃, in space group R-3m, lies 6 meV per atom below the crystal."]}, "run_times": {"this_property": ["Our DFT code, r²SCAN single point with density of states (8 atoms, 11×11×11 k-mesh, 20×20×20 k-mesh for the density of states, spin-polarised): 60 s on 16 vCPUs (AMD EPYC)."]}}